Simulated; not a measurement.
{"formula": "Ba3ThSe7", "space_group": "Imm2", "property": "large polarons", "method": {"name": "r²SCAN+rVV10, by Fröhlich's model and Feynman's solution of it, from the band masses, the Born charges and the vibrations at Γ, with the response to a field in r²SCAN", "program": "dft", "known_error": "In our tests on six simple semiconductors and halides, the electrons' coupling lay within 20% of the value that follows from measurements in five (listed by Devreese, arXiv:cond-mat/0004497) and was half of it in CuCl (whose measured phonon we took from memory), and holes, edges of d or f bands and compounds of Pb, Bi or Po weren't tested."}, "notes": ["Spin–orbit coupling is left out. Where an edge is made of the levels of Th or Se, other than s levels, it can change that carrier's mass severalfold, and the other values change with the mass.", "Masses are in electron masses, at the polar phonons' energy from each band edge, and α is the Fröhlich coupling. The model leaves out short-range forces, which can trap a carrier whatever its α.", "Here k is in the reciprocal vectors of the cell that is given.", "The remaining notes are on the crystal's structure and ground state.", "The gap in r²SCAN+rVV10 is typically 20 to 30% too narrow, by our tests."], "caution": "Some of these results are doubtful; see the notes after them.", "values": {"electron_frohlich_coupling": 1.79, "electron_polaron_binding_meV": 38, "electron_polaron_mass_m_e": 0.68, "hole_frohlich_coupling": 2.42, "hole_polaron_binding_meV": 52, "hole_polaron_mass_m_e": 1.9, "mean_longitudinal_polar_phonon_meV": 21}, "structure": {"cell": {"a": 5.825, "b": 12.484, "c": 9.534}, "sites": [["Ba", "2a", 0, 0, 0], ["Ba", "4d", 0, 0.2605, 0.2917], ["Th", "2b", 0, 0.5, 0.9072], ["Se", "2a", 0, 0, 0.3493], ["Se", "4c", 0.2955, 0, 0.699], ["Se", "4d", 0, 0.2664, 0.9479], ["Se", "4d", 0, 0.4046, 0.6113]], "relaxed_in": "r²SCAN+rVV10", "starting_structure": "a calculated one from the Materials Project"}, "ground_state": {"method": "r²SCAN+rVV10", "program": "dft", "energy_above_hull_meV_per_atom": 0, "magnetic_order": "none"}, "notes_on_the_results": {"notes": ["ε∞ is 5.92 and ε₀ is 12.0, and 1/ε∞ − 1/ε₀, as a mean over directions, is 0.0853. The longitudinal polar modes that screen most lie between 16 and 24 meV.", "Electrons, at the zone-boundary point k = (0.5, 0.5, 0): the conductivity mass is 0.39, and α uses ⟨√m⟩² = 0.63. Summed over the polar modes, α is 1.79, and with a mean phonon of 21 meV the length √(ħ/2mω) is 17.2 Å. The polaron is bound by 37.8 meV, and its mass is 0.68. With the band's anisotropy, the coupling is taken to add to the polaron's mass as α = 2.76 would in a round band. By direction and band, the masses run from about 0.15 to 6.6 or more, so one mass stands for them only roughly.", "Holes, at a point near k = (0.51, 0, 0): the conductivity mass is 1.1, and α uses ⟨√m⟩² = 1.2. Summed over the polar modes, α is 2.42, and with a mean phonon of 21 meV the length √(ħ/2mω) is 12.2 Å. The polaron is bound by 51.9 meV, and its mass is 1.9. With the band's anisotropy, the coupling is taken to add to the polaron's mass as α = 2.86 would in a round band. By direction and band, the masses run from about 0.61 to 4.1 or more, so one mass stands for them only roughly. At 0.33 Å⁻¹ from this edge the band is still within 0.04 eV of it, where even the heaviest fitted mass would put it 0.10 eV away. So the band is flatter along that way than the model takes it to be, or has another valley there, and these carriers' values are rough. Another valley at a point near k = (0, 0, 0.63), 0.08 eV further from the gap, is left out.", "With so narrow a calculated gap, ε∞ and a light band's mass can be far off, and the polarons' values with them."]}, "run_times": {"this_property": ["r²SCAN+rVV10 finite-difference Γ-point phonons with their ground state (11 atoms, 72 k-points): 4.2 min on 16 vCPUs (Intel Xeon).", "r²SCAN DFPT permittivity and Born charges with their ground state (11 atoms, 72 k-points, further k-points of its own for the field's response): 35 s on 16 vCPUs (AMD EPYC).", "r²SCAN+rVV10 single point with band energies, 2 runs (11 atoms, 32 k-points): 11 s (bands at 91 k-points) and 16 s (bands at 98 k-points) on 16 vCPUs.", "r²SCAN+rVV10 single point with band energies, 3 runs (11 atoms, 32 k-points): from 9 s (bands at 8 k-points) to 11 s (bands at 14 k-points) on 4 vCPUs (AMD EPYC), summing to 29 s.", "Together these used 85 vCPU-minutes."]}}